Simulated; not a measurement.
{"formula": "Y4IrTe", "space_group": "Pnma", "property": "relaxed structure and formation energy", "method": {"name": "r²SCAN", "program": "dft", "known_error": "On alloys and other crystals with few anions or none in our tests, it missed measured formation enthalpies by 0.05 eV per atom and volumes by 1.5% on average. Its competing phases and elements may have used any of our builds. Put on one zero, their energies agreed within 0.13 meV per atom in nine of ten, but about one magnetic run in fifty ended in another state."}, "notes": ["A learned potential took the relaxation's first steps, and DFT finished it. No distortion of lower symmetry was looked for, except any that an order of spins or orbitals brings, so the crystal may be unstable against one.", "The values with spin–orbit coupling rest on a further run, with no atom moved and the spins started along c. All the others leave it out.", "The hull is built from a list of measured and predicted phases of these elements, in the same method. Most of those were relaxed by a learned potential and then loosely by DFT, which in a few left the potential's cell as it was.", "In our tests the cohesive energies of 22 transition metals missed by 0.4 eV per atom on average, and a compound carries its elements' errors in proportion.", "The states at the Fermi level are averaged over about 0.1 eV.", "A label such as Y1 counts that element's sites, in the structure's order.", "The formation energy is relative to hcp Y (ferromagnetic in r²SCAN, unlike the real metal; the moments lower that metal by about 40 meV per Y atom), fcc Ir and trigonal Te.", "Our list of phases has no other structure of this formula, so none was compared."], "caution": "Some of these results are doubtful; see the notes after them.", "structure": {"cell": {"a": 8.109, "b": 4.051, "c": 19.483}, "sites": [["Y", "4c", 0.0006, 0.25, 0.0677], ["Y", "4c", 0.3541, 0.25, 0.1453], ["Y", "4c", 0.3621, 0.25, 0.9515], ["Y", "4c", 0.4612, 0.25, 0.715], ["Ir", "4c", 0.2433, 0.25, 0.5473], ["Te", "4c", 0.2373, 0.25, 0.3091]], "relaxed_in": "r²SCAN", "before_relaxation": {"source": "a calculated one from the Alexandria database", "space_group": "Pnma", "cell": {"a": 8.175, "b": 4.021, "c": 19.494}, "sites": [["Y", "4c", 0.0012, 0.25, 0.0682], ["Y", "4c", 0.3565, 0.25, 0.1467], ["Y", "4c", 0.3613, 0.25, 0.9513], ["Y", "4c", 0.4616, 0.25, 0.7157], ["Ir", "4c", 0.2434, 0.25, 0.548], ["Te", "4c", 0.2389, 0.25, 0.3101]]}}, "values": {"formation_energy_eV_per_atom": -0.916, "energy_above_hull_meV_per_atom": 21, "cohesive_energy_eV_per_atom": 5.23, "band_gap_eV": 0.0, "states_at_fermi_level_per_eV_per_atom": 0.68, "unenhanced_sommerfeld_coefficient_mJ_per_K2_per_mol_of_atoms": 1.61, "density_g_per_cm3": 7.01, "volume_Å3_per_atom": 26.67, "magnetic_order": "ferromagnetic", "kind_of_order_is_decided_in_this_method": false, "net_moment_μB_per_formula_unit": 0.43, "formation_energy_with_spin_orbit_eV_per_atom": -0.911, "band_gap_with_spin_orbit_eV": 0.0, "dimensions_of_bonding": 3, "is_polar": false, "nearest_neighbours_Å": {"Y–Ir": 2.88, "Y–Te": 3.17}, "neighbours": {"Y1": "3 Ir (2 at 2.93 and 1 at 3.06 Å), 1 Te at 3.21 Å and 7 Y at 3.24 to 3.59 Å", "Y2": "2 Ir at 2.89 Å (89° apart), 2 Te at 3.23 and 3.33 Å and 8 Y at 3.24 to 3.78 Å", "Y3": "3 Ir (2 at 2.88 and 1 at 3.09 Å), 2 Te at 3.53 Å and 8 Y at 3.56 to 3.78 Å", "Y4": "4 Te (2 at 3.17 and 2 at 3.21 Å), 6 Y (4 at 3.53 and 2 at 3.71 Å) and 1 Ir at 3.72 Å", "Ir": "9 Y (8 at 2.88 to 3.09 and 1 at 3.72 Å)", "Te": "9 Y at 3.17 to 3.53 Å"}, "lowest_mixture_of_other_formulas": [{"formula": "Y7Ir2Te2", "space_group": "Imm2", "share_of_atoms": 0.917, "formation_energy_eV_per_atom": -1.022, "structure_is_by_analogy": true}, {"formula": "Y", "share_of_atoms": 0.083}], "energy_above_that_mixture_meV_per_atom": 21}, "notes_on_the_results": {"notes": ["Through its 1 Te, Y1 shares corners with 8 Y (Y–Te–Y 64 to 140°). Through their 2 Te, Y2 and Y3 each share edges with 2 Y, and corners with 12 Y (Y–Te–Y 64 to 145°). Through its 4 Te, Y4 shares edges with 8 Y, and corners with 16 Y (Y–Te–Y 66 to 141°). That count leaves out Ir.", "The relaxed crystal is itself among the listed phases, one from Alexandria.", "The magnetic order is undecided, since the lowest states are too close to rank with confidence. DFT often gives a metal weak moments that the real one lacks, so this one's may not be real.", "Its states at the Fermi level have no value with spin–orbit coupling, since the ground state and the further runs with it and without it don't all have the same net moment, which may or may not be the coupling's doing."]}, "run_times": {"relaxation_and_ground_state": ["The learned potential PET-MAD, first guess at the structure, which DFT may not use (24 atoms): 12 s on 4 vCPUs (Intel Xeon).", "r²SCAN single point, 13 runs: from 34 s (24 atoms, 56 k-points, light settings) to 8.2 min (48 atoms, 36 k-points, spin-polarised, light settings) on 4 vCPUs, summing to 46 min.", "r²SCAN relaxation, 2 runs (24 atoms, 64 k-points): 56 s (6 steps) and 6.2 min (spin-polarised, 8 steps) on 4 vCPUs (AMD EPYC).", "r²SCAN single point with band energies (24 atoms, 140 k-points, bands at 102 k-points, spin-polarised): 7 s on one H100 GPU.", "r²SCAN single point with density of states (24 atoms, 30 k-points, 240-point k-mesh for the density of states, spin-polarised): 4.5 min on 4 vCPUs (Intel Xeon Platinum 8488C).", "r²SCAN+SOC single point with density of states (24 atoms, 30 k-points, 240-point k-mesh for the density of states): 11 min on 16 vCPUs (AMD EPYC 7R43).", "Together these used 6.6 vCPU-hours and 7 s of an H100."]}}